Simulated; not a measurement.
{"formula": "Mn2Os(CN)6", "space_group": "P-31m", "property": "altermagnetism and spin splitting", "method": {"name": "r²SCAN", "program": "dft", "known_error": "Its classing of a given order agreed with a second analysis for all 137 antiferromagnets in our tests, so it is as sure as the calculated order and structure."}, "notes": ["The values leave out spin–orbit coupling.", "The remaining notes are on the crystal's structure and ground state.", "r²SCAN can choose the wrong magnetic order, or give one to a crystal that really has none."], "caution": "The crystal's structure or ground state is in some doubt; see the notes after the results.", "values": {"is_altermagnet": false, "largest_spin_moment_within_a_sphere_μB": 4.23}, "structure": {"cell": {"a": 6.053, "c": 6.707}, "sites": [["Mn", "2c", "1/3", "2/3", 0], ["Os", "1b", 0, 0, 0.5], ["C", "6k", 0.2582, 0, 0.313], ["N", "6k", 0.3916, 0, 0.1856]], "relaxed_in": "r²SCAN", "starting_structure": "a calculated one from the Open Quantum Materials Database"}, "ground_state": {"method": "r²SCAN", "program": "dft", "energy_above_hull_meV_per_atom": 130, "magnetic_order": "antiferromagnetic"}, "notes_on_the_results": {"notes": ["In the calculated order, spins are opposed in all of the Mn–Mn pairs at 3.49 Å. The real crystal's pattern can be another.", "It isn't an altermagnet, since a translation takes one spin's atoms to the other's, which makes the two spins' bands the same at every k-point. None of the orders that were searched is one.", "The remaining notes are on the crystal's structure and ground state.", "Without a U, the gap in r²SCAN of a compound with moments on an open d shell can be several times too narrow."]}}